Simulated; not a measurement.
{"formula": "CsUO2(NO3)3", "space_group": "R-3c", "property": "elastic stiffness", "method": {"name": "r²SCAN, from the stresses under strains of about 1% with the atoms relaxed, at 0 K", "program": "dft", "known_error": "In our tests of r²SCAN on semiconductors and insulators without moments, the bulk modulus was typically 6% from the measured one (167 crystals), and the shear modulus 4%, mostly too high (57)."}, "notes": ["The constants are the independent ones, in Voigt's notation, with x along a and y in the plane of a and b.", "The first three moduli are a polycrystal's, as Hill's means of Reuss's and Voigt's bounds, and they give the sound speeds and the Debye temperature. The hydrostatic bulk modulus is a single crystal's, in the limit of zero pressure. The minimum conductivity is Cahill's estimate of what vibrations alone would carry in the same solid fully disordered, at high temperature, and isn't the crystal's.", "An elastically stable crystal can still have unstable vibrations.", "The values leave out spin–orbit coupling.", "The remaining notes are on the crystal's structure and ground state.", "Where empty 5f levels set the gap, that in r²SCAN can be far narrower than a hybrid functional's, and we haven't tested it against measurement.", "With spin–orbit coupling a gap in r²SCAN is usually too narrow, so it needn't be nearer the real one than the gap without."], "caution": "Some of these results are doubtful; see the notes after them.", "structure": {"cell": {"a": 9.688, "c": 19.514}, "sites": [["Cs", "6b", 0, 0, 0], ["U", "6a", 0, 0, 0.25], ["N", "18e", 0.3012, 0, 0.25], ["O", "12c", 0, 0, 0.1595], ["O", "18e", 0.4262, 0, 0.25], ["O", "36f", 0.0384, 0.4999, 0.9123]], "relaxed_in": "r²SCAN", "starting_structure": "a calculated one from the Materials Project"}, "values": {"bulk_modulus_GPa": 11.1, "shear_modulus_GPa": 3.1, "young_modulus_GPa": 8.5, "poisson_ratio": 0.37, "elastically_stable": true, "elastic_constants_GPa": {"C11": 13.6, "C12": 11.1, "C13": 6.0, "C33": 28.4, "C44": 3.9, "C14": 0.2}, "density_g_per_cm3": 3.7, "hydrostatic_bulk_modulus_GPa": 10.9, "bulk_modulus_bounds_GPa": [10.9, 11.3], "shear_modulus_bounds_GPa": [2.2, 4.0], "universal_anisotropy_index": 3.9, "bulk_over_shear_modulus": 3.57, "young_moduli_along_x_y_z_GPa": [4.5, 4.5, 25.5], "linear_compressibilities_along_x_y_z_per_TPa": [35.6, 35.6, 20.2], "longitudinal_sound_speed_km_per_s": 2.03, "transverse_sound_speed_km_per_s": 0.92, "mean_sound_speed_km_per_s": 1.03, "debye_temperature_K": 121, "minimum_lattice_thermal_conductivity_W_per_m_K": 0.33}, "ground_state": {"method": "r²SCAN", "program": "dft", "energy_above_hull_meV_per_atom": 0, "magnetic_order": "none"}, "notes_on_the_results": {"notes": ["The crystal is so anisotropic that its polycrystal's shear modulus, and what follows from that, is only a rough guide."]}, "run_times": {"this_property": ["r²SCAN relaxation in a fixed cell for the elastic constants, 5 runs (32 atoms, 50 k-points): from 9 s (1 step) to 47 s (7 steps) on 16 vCPUs (AMD EPYC), summing to 2.7 min."]}}